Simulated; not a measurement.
{"formula": "TlBe2F5", "space_group": "C2/c", "property": "Bader charges", "method": {"name": "r²SCAN, with Bader's analysis of the density", "program": "our DFT code", "known_error": "In our tests on over 100 crystals, our DFT code's and VASP's mean charges of an element differed by 0.01 e in the median, and by about 0.3 e at most, in perchlorates, where our DFT code's match a calculation with all the electrons."}, "notes": ["A Bader charge is not an oxidation state: in a salt it's usually smaller, and in an alloy it also counts how the atoms share the space.", "Our own script averages the atoms' charges, and gives any maximum of the density on a bond between two like atoms of a non-metal or metalloid to those atoms.", "The values leave out spin–orbit coupling.", "The remaining notes are on the crystal's structure and ground state.", "Without spin–orbit coupling, the gap in r²SCAN of a halide of Tl or Pb is typically about 10% too narrow.", "With spin–orbit coupling a gap in r²SCAN is usually too narrow, so it needn't be nearer the real one than the gap without."], "structure": {"cell": {"a": 8.053, "b": 4.634, "c": 12.253, "beta": 91.19}, "sites": [["Tl", "4a", 0, 0, 0], ["Be", "8f", 0.1675, 0.4791, 0.2034], ["F", "4e", 0, 0.5907, 0.25], ["F", "8f", 0.1701, 0.4948, 0.5815], ["F", "8f", 0.1892, 0.1564, 0.2398]], "relaxed_in": "r²SCAN", "starting_structure": "a calculated one from the Materials Project"}, "values": {"mean_charges_e": {"Tl": 0.92, "Be": 1.78, "F": -0.9}, "mean_basin_volumes_Å3": {"Tl": 31.0, "Be": 1.3, "F": 15.8}}, "ground_state": {"method": "r²SCAN", "program": "our DFT code", "energy_above_hull_meV_per_atom": 3, "magnetic_order": "none"}, "notes_on_the_results": {"notes": ["The remaining notes are on the crystal's structure and ground state.", "The crystal's relaxation began in space group P2/c with 32 atoms in the primitive cell, and ended within 0.03 Å of the higher symmetry of space group C2/c."]}, "run_times": {"this_property": ["Our DFT code, r²SCAN single point with Bader charges (16 atoms, 192 k-points): 7 s on 16 vCPUs (AMD EPYC)."]}}